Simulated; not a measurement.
{"compound": "C4H9F3Ge", "formula": "C4H9F3Ge", "g_per_mol": 186.7, "smiles": "[CH3][Ge]([CH3])([CH3])[C](F)(F)F", "crystal": "This packing is hypothetical. The start is the measured structure of C4H9F3Si (Woski and Mitzel, 2009, Zeitschrift fuer Naturforschung, Teil B. Anorganische Chemie, Organische Chemie (42,1987-) 64 83; COD 7221524), with its Si replaced by Ge. A real crystal of the compound, if there is one, may pack or join in another way, which would probably make it less volatile. As it's used here, it's in P2_1/m and is made of molecules, with 2 C4H9F3Ge in a primitive cell.", "method": "Plane-wave PAW DFT in VASP 6.6.1, at 520 eV, without spin–orbit coupling. rev-vdW-DF2 relaxed the crystal, with its cell and in its starting symmetry unless a mode at Γ proved clearly unstable, and the free molecule. r²SCAN-D4, r²SCAN+rVV10 and, in all but the dearest crystals, PBE0-D4 are single points on those structures. The compound is taken to stay this crystal and to evaporate whole: melting, other crystal forms, the loss of a ligand and decomposition weren't calculated, so a value doesn't show that it can be sublimed. Each molecule is in a cube that keeps it over 9 Å from its images, with a dipole correction. The crystal's k-mesh is 3×3×2 for its energies, in a primitive cell of 6.3×6.4×9.4 Å. PBE0's exact exchange is cut off at 7 Å in both phases. No larger or smaller molecule was tried in the vapour. Every method shares rev-vdW-DF2's harmonic vibrations. The crystal has no thermal expansion or disorder, which overstates the entropy of sublimation and the pressure. The gas is ideal, with one conformer and any mirror image. Above its melting point the real pressure is the liquid's, which is lower. The vibrations come from finite differences, of 0.015 Å in the gas and 0.015 Å in the crystal, in a cell of 136 atoms at one k-point, with Phonopy and no dipole–dipole correction. Imaginary modes count as real, and none as under 8 cm⁻¹. By our own approximation, each group that can turn has a weak further spring, so that its entropy tends to a free rotor's and doesn't grow without limit.", "known_errors": ["In a check against measurements, rev-vdW-DF2 met our marks for enthalpies and temperatures, but missed our mark for changes between like compounds. They're mostly halides, carbonyls, cyclopentadienyls and β-diketonates, with no amide or alkoxide. Some vibrations, single points and gases' shapes were redone after its first scores.", "On 69 measured crystals the enthalpy's mean error was 13% in rev-vdW-DF2, 13% in r²SCAN-D4, 19% in r²SCAN+rVV10 and 11% in PBE0-D4, with biases of +8%, +3%, +17% and +3%. Part of that is the measurements', as two of one compound differ by 13% on average, in the 39 that have several. In rev-vdW-DF2 the change between 92 like pairs was off by 14 kJ/mol (81% of its mean size), with the right sign in 40 of the 53 changes of 10 kJ/mol or more.", "On 29, the kelvins at which a measured pressure is reached were off by 8%, 12%, 8% and 12%, in that order of methods, and the pressures by a mean 1.0, 1.6, 1.0 and 1.7 powers of ten. For the 16 metal-organics, hypothetical packings included, log10 of the calculated pressure over the measured one averaged +1.2, +1.9, +0.1 and +2.4, and 9 M(acac)3's entropies of sublimation were 12 to 20% too high, which r²SCAN+rVV10's high enthalpies offset.", "Hypothetical packings were off by 24% in 25 enthalpies and 15% in 6 temperatures, in rev-vdW-DF2. The worst temperature, ZrBr4's, was off by -44%.", "A second DFT program, our DFT code, repeated 44 early crystals' static energies on the same structures. It differed by a mean 1.5% in r²SCAN+rVV10, but was always lower in rev-vdW-DF2: by 4 to 7% for compounds with carbon, and by up to 18% for halides.", "In small crystals, 680 eV (six tested) or finer grids (five) moved the static energies by 0.6% at most. Another 3 Å on the least vacuum and the mesh's least repeat (eleven) moved them by up to 0.3%, or 2% in SbI3. A larger cell for the vibrations moved six crystals' entropies by up to 1.6%, and their lowest optical modes by up to 7%, but in 39 whose first cell had forces of over 0.04 eV/Å it moved the entropy by up to 6%, and in 17 of those a low mode by 10 to 58%. ", "For a random 30 early molecules of over 35 atoms, a longer search of the gas's shapes, from another seed, gained at most 0.6 kJ/mol (0.3% of the static energy). "], "spin": {"net_unpaired_electrons": "0", "about": "No other spin of the crystal's own molecule was calculated."}, "sublimation": [{"change": "C4H9F3Ge, crystal → C4H9F3Ge, gas", "static_energy_kJ_per_mol": {"rev-vdW-DF2": 54.4, "r²SCAN-D4": 51.4, "r²SCAN+rVV10": 58.5, "PBE0-D4": 49.7, "range": "8.8 kJ/mol, 16% of their mean size"}, "enthalpy_at_298_K_kJ_per_mol": {"rev-vdW-DF2": 49.0, "r²SCAN-D4": 46.0, "r²SCAN+rVV10": 53.1, "PBE0-D4": 44.4, "range": "8.7 kJ/mol, 18% of their mean size"}, "entropy_at_298_K_and_1_bar_J_per_mol_K": 169, "zero_point_change_kJ_per_mol": -2.8}], "vapour_pressure_over_the_crystal": {"°C": [-100, -50, 0, 25], "log10_Pa": {"r²SCAN-D4": [-0.2, 3.0, 5.0, 5.8], "r²SCAN+rVV10": [-2.4, 1.4, 3.7, 4.5], "PBE0-D4": [0.3, 3.4, 5.3, 6.1]}, "K_at_which_it_is_133_Pa_(1_Torr)": {"rev-vdW-DF2": 220, "r²SCAN-D4": 207, "r²SCAN+rVV10": 238, "PBE0-D4": 199, "range": "39 K, 18% of their mean size"}}, "parts_of_the_first_static_energy_kJ_per_mol": {"parting_the_rigid_molecules_in_rev-vdW-DF2": 55.3, "their_relaxing_in_the_gas_in_rev-vdW-DF2": -0.9, "the_D4_term_of_r²SCAN-D4": 27.7, "the_D4_term_of_PBE0-D4": 46.8}, "in_rev-vdW-DF2": {"mean_bonds_Å": {"relaxed_crystal": {"Ge–C": 1.971}, "gas": {"Ge–C": 1.97}}, "crystal": {"density_g_per_cm3": 1.682, "short_contacts_between_molecules_Å": {"F···H": 2.6, "H···H": 2.41, "C···H": 3.07}, "lowest_optical_modes_at_Γ_cm-1": "32 34 36 42 49 52 52 56 56 60 91 117", "space_group": "P2_1/m", "hall_symbol": "-P 2yb", "cell_Å_and_degrees": [6.316, 9.384, 6.4, 90.0, 103.618, 90.0], "fractional_sites": "Ge 0.3080 0.7500 0.7215; F 0.4063 0.6327 0.3405; F 0.0960 0.7500 0.2717; C 0.6164 0.7500 0.8662; C 0.1553 0.5763 0.7677; C 0.3033 0.7500 0.4031; H 0.6960 0.8457 0.8215; H 0.6344 0.7500 0.0412; H 0.1470 0.5713 0.9372; H 0.9887 0.5767 0.6660; H 0.2420 0.4819 0.7298"}, "gas": {"C4H9F3Ge": {"search": "The learned potential OrbMol-v2 relaxed 16 shaken starts, with any groups turned, and no other isomer tried. DFT relaxed the shape that it has in the crystal's start, and the potential's lowest. They ended within 0.3 kJ/mol.", "dipole_D": 3.32, "symmetry_within_0.3_Å": {"symmetry_number": 3}, "lowest_modes_cm-1": "31 98 98 101 115 115 158 163 163 246 246 279", "structure_Å": "Ge 0.444 -0.536 -0.343; F -1.307 1.713 -0.354; F -0.004 1.658 1.420; F -1.738 0.308 1.285; C 1.814 0.459 -1.318; C -0.751 -1.540 -1.517; C 1.176 -1.620 1.108; C -0.712 0.860 0.550; H 2.403 1.072 -0.623; H 1.345 1.116 -2.063; H 2.488 -0.238 -1.835; H -0.190 -2.325 -2.043; H -1.552 -2.010 -0.930; H -1.202 -0.869 -2.261; H 1.823 -2.409 0.698; H 0.363 -2.090 1.677; H 1.770 -0.993 1.787"}}}, "run_times": ["r²SCAN single point on a molecule, to choose its spin, in VASP (17 atoms): 50 s on 16 vCPUs (Intel Xeon).", "rev-vdW-DF2 relaxation of a crystal and its cell in VASP (34 atoms): 212 s on 16 vCPUs (AMD EPYC).", "rev-vdW-DF2 force constants of a crystal by finite differences in VASP (136 atoms): 2,394 s on 16 vCPUs (AMD EPYC).", "phonons and free energies from the force constants, in Phonopy (34 atoms): 3 s on 4 vCPUs (Intel Xeon).", "single points on a crystal, up to r²SCAN+rVV10, in VASP (34 atoms): 85 s on 16 vCPUs (AMD EPYC).", "single points on a crystal, up to PBE0, in VASP (34 atoms): 885 s on 16 vCPUs (AMD EPYC).", "rev-vdW-DF2 single point on a molecule in its crystal's shape, in VASP (17 atoms): 95 s on 16 vCPUs (AMD EPYC).", "a search of a molecule's shapes, with the learned potential OrbMol-v2 (17 atoms): 19 s on 8 vCPUs (Intel Xeon).", "rev-vdW-DF2 relaxation of a molecule in VASP, 2 runs (17 atoms): 212 to 268 s each on 16 vCPUs (AMD EPYC).", "rev-vdW-DF2 force constants of a molecule by finite differences in VASP (17 atoms): 1,139 s on 16 vCPUs (AMD EPYC).", "single points on a molecule, up to r²SCAN+rVV10, in VASP (17 atoms): 299 s on 16 vCPUs (AMD EPYC).", "single points on a molecule, up to PBE0, in VASP (17 atoms): 90 s on 16 vCPUs (AMD EPYC)."]}